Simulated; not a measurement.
{"formula": "NdP3O9·3H2O", "space_group": "P-6", "property": "Pockels effect", "method": {"name": "r²SCAN perturbation theory for χ⁽²⁾, the Raman tensors, the Born charges and the vibrations at Γ, in a clamped cell at 0 K and at low optical frequency", "program": "Our DFT code, with our own scripts for combining those by Veithen, Gonze and Ghosez's formula", "known_error": "In our tests on ten bulk crystals with gaps over 1.5 eV in r²SCAN, a main entry was typically 16% from the measured one and 0.6 to 1.3 times it, but three or four times off against films of AlN and GaN, and other entries were rougher."}, "notes": ["r is in Voigt's notation, with x along a and z along c. Symmetry gives the entries that aren't listed, and all change sign in the inverted crystal.", "Each largest value is over all polarisations of the light and directions of the field. The field's sense, which isn't given, is the one that makes r positive, and its parts' signs follow that.", "A field E changes the refractive index n by −n³rE/2.", "The groups that contain hydrogen are held in one orientation here. In a real crystal such groups often turn or are disordered, which can average their share of the effect away.", "The tests that give the known error had no compound of Nd.", "The remaining notes are on the crystal's structure and ground state.", "Nd is calculated as trivalent, with its 4f electrons held in the core, so their moment and levels are left out. Its PAW file is pslibrary's, regenerated with an added f projector that was set by agreement with VASP.", "The gap in r²SCAN is usually too narrow, but the 4f levels that are left out, above all Pr's and Tb's, can really lie inside a wide gap, and make the real one narrower still."], "structure": {"cell": {"a": 6.657, "c": 6.105}, "sites": [["Nd", "1a", 0, 0, 0], ["H", "6l", 0.0402, 0.4909, 0.1249], ["P", "3k", 0.3848, 0.2772, 0.5], ["O", "3j", 0.0324, 0.3977, 0], ["O", "3k", 0.4764, 0.0964, 0.5], ["O", "6l", 0.2653, 0.2595, 0.2894]], "relaxed_in": "r²SCAN", "starting_structure": "a calculated one from the Materials Project"}, "values": {"largest_r_pm_per_V": 0.87, "largest_n3r_pm_per_V": 3.37, "largest_n3r_over_the_permittivity_along_the_field_pm_per_V": 0.52, "of_the_largest_r": {"light_polarised": "along a", "field": "at θ = 90° from z and φ = −62° from x", "electrons_part_pm_per_V": 0.15, "ions_part_pm_per_V": 0.71, "clamped_permittivity_along_the_field": 6.5, "vibrations_that_give_most": [{"frequency_cm-1": 302, "part_pm_per_V": 0.19, "kinetic_energy": "77% on O and 21% on P"}, {"frequency_cm-1": 133, "part_pm_per_V": 0.17, "kinetic_energy": "51% on Nd, 33% on O and 14% on P"}, {"frequency_cm-1": 358, "part_pm_per_V": 0.13, "kinetic_energy": "96% on O"}]}, "r_pm_per_V": {"r22": 0.77, "r11": 0.41}, "electrons_parts_pm_per_V": {"r22": 0.15, "r11": 0.05}, "ions_parts_pm_per_V": {"r22": 0.62, "r11": 0.35}, "refractive_indices_for_light_polarised": {"across c": 1.572, "along c": 1.621}}, "ground_state": {"method": "r²SCAN", "program": "our DFT code", "energy_above_hull_meV_per_atom": 32, "magnetic_order_without_4f_moments": "none"}, "notes_on_the_results": {"notes": ["The electrons' response keeps r²SCAN's own gap, which is about 6.2 eV on its k-mesh, though a mesh can miss the band edges. The cell is clamped, as above its acoustic resonances, so the part that a piezoelectric strain adds is left out.", "The product n³r is largest for about the same light and field as r.", "The ratio of n³r to the clamped permittivity along the field is largest for about the same light and field as r."]}, "run_times": {"this_property": ["Our DFT code, r²SCAN DFPT Raman tensors and χ⁽²⁾ with their ground state (22 atoms, 3×3×3 k-mesh, 4×4×4 k-mesh for the field's response in a reduced basis): 11 min on 16 vCPUs (AMD EPYC).", "Our DFT code, r²SCAN DFPT Γ-point phonons, permittivity and Born charges with their ground state (22 atoms, 4×4×4 k-mesh): 5.2 min on 16 vCPUs (AMD EPYC).", "Together these used 4.2 vCPU-hours."]}}